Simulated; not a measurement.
{"formula": "Lu(SeO3)F", "space_group": "P2_1/c", "property": "infrared spectrum", "method": {"name": "r²SCAN, from the harmonic vibrations at Γ and the Born charges", "program": "dft", "known_error": "In our tests of r²SCAN on 200 measured infrared and Raman lines of 41 crystals, half of the frequencies were within 1.6% and nine in ten within 7%, soft ones worst, but no intensity was compared with a measurement."}, "notes": ["By symmetry, the optical modes are 18Ag + 18Bg, seen in Raman spectra alone; and 17Au + 16Bu, seen in infrared spectra alone.", "Only a few kinds of bond are examined in naming a mode's motion, so it may also stretch others.", "The lines are at their harmonic, transverse frequencies. Stability away from Γ wasn't calculated. Intensities are areas, averaged over directions and for a mole of the formula as it's written. A relative one has the largest as 100, and is null where symmetry forbids the line. Brackets give the direction of the field that is absorbed. Only the main shares of the kinetic energy are given.", "The remaining notes are on the crystal's structure and ground state.", "The gap in r²SCAN is typically 20 to 30% too narrow, by our tests."], "values": {"infrared_active_lines": 33, "strongest_line_cm-1": 746, "its_intensity_km_per_mol": 598, "total_intensity_km_per_mol": 3251, "highest_polar_longitudinal_frequency_cm-1": 872, "lines": [{"frequency_cm-1": 62, "symmetry": "Bg", "relative_intensity": null, "raman_active": true, "kinetic_energy": "Lu 59%, Se 28%"}, {"frequency_cm-1": 74, "symmetry": "Ag", "relative_intensity": null, "raman_active": true, "kinetic_energy": "Lu 83%"}, {"frequency_cm-1": 90, "symmetry": "Au (∥ b)", "relative_intensity": 0, "raman_active": false, "kinetic_energy": "Lu 64%, Se 23%"}, {"frequency_cm-1": 96, "symmetry": "Ag", "relative_intensity": null, "raman_active": true, "kinetic_energy": "Lu 83%"}, {"frequency_cm-1": 101, "symmetry": "Bg", "relative_intensity": null, "raman_active": true, "kinetic_energy": "Lu 69%, Se 21%"}, {"frequency_cm-1": 105, "symmetry": "Au (∥ b)", "relative_intensity": 7, "raman_active": false, "kinetic_energy": "Lu 60%, Se 25%"}, {"frequency_cm-1": 106, "symmetry": "Bu (⊥ b)", "relative_intensity": 0, "raman_active": false, "kinetic_energy": "Lu 80%"}, {"frequency_cm-1": 106, "symmetry": "Ag", "relative_intensity": null, "raman_active": true, "kinetic_energy": "Lu 81%"}, {"frequency_cm-1": 113, "symmetry": "Au (∥ b)", "relative_intensity": 8, "raman_active": false, "kinetic_energy": "O 52%, F 31%"}, {"frequency_cm-1": 118, "symmetry": "Bg", "relative_intensity": null, "raman_active": true, "kinetic_energy": "Lu 41%, O 29%, Se 16%"}, {"frequency_cm-1": 120, "symmetry": "Bu (⊥ b)", "relative_intensity": 8, "raman_active": false, "kinetic_energy": "Lu 38%, Se 37%, O 16%"}, {"frequency_cm-1": 123, "symmetry": "Ag", "relative_intensity": null, "raman_active": true, "kinetic_energy": "Se 60%, O 27%", "motion": "shifts SeO₃ groups"}, {"frequency_cm-1": 133, "symmetry": "Bg", "relative_intensity": null, "raman_active": true, "kinetic_energy": "Se 47%, O 31%, Lu 19%", "motion": "shifts SeO₃ groups"}, {"frequency_cm-1": 138, "symmetry": "Bu (⊥ b)", "relative_intensity": 7, "raman_active": false, "kinetic_energy": "F 49%, Se 29%"}, {"frequency_cm-1": 142, "symmetry": "Au (∥ b)", "relative_intensity": 4, "raman_active": false, "kinetic_energy": "F 43%, O 26%, Se 19%"}, {"frequency_cm-1": 146, "symmetry": "Ag", "relative_intensity": null, "raman_active": true, "kinetic_energy": "Se 56%, O 32%", "motion": "shifts SeO₃ groups"}, {"frequency_cm-1": 155, "symmetry": "Bu (⊥ b)", "relative_intensity": 0, "raman_active": false, "kinetic_energy": "O 80%, Se 15%", "motion": "turns SeO₃ groups"}, {"frequency_cm-1": 165, "symmetry": "Bg", "relative_intensity": null, "raman_active": true, "kinetic_energy": "Lu 40%, O 29%, Se 28%"}, {"frequency_cm-1": 173, "symmetry": "Bg", "relative_intensity": null, "raman_active": true, "kinetic_energy": "Se 31%, O 30%, F 23%"}, {"frequency_cm-1": 174, "symmetry": "Au (∥ b)", "relative_intensity": 0, "raman_active": false, "kinetic_energy": "Lu 48%, Se 33%, O 16%"}, {"frequency_cm-1": 177, "symmetry": "Bu (⊥ b)", "relative_intensity": 5, "raman_active": false, "kinetic_energy": "O 34%, Se 31%, F 27%"}, {"frequency_cm-1": 192, "symmetry": "Ag", "relative_intensity": null, "raman_active": true, "kinetic_energy": "O 81%", "motion": "turns SeO₃ groups"}, {"frequency_cm-1": 198, "symmetry": "Au (∥ b)", "relative_intensity": 0, "raman_active": false, "kinetic_energy": "Se 54%, O 25%, Lu 19%", "motion": "shifts SeO₃ groups"}, {"frequency_cm-1": 207, "symmetry": "Ag", "relative_intensity": null, "raman_active": true, "kinetic_energy": "Se 39%, O 25%, F 18%"}, {"frequency_cm-1": 208, "symmetry": "Ag", "relative_intensity": null, "raman_active": true, "kinetic_energy": "F 53%, O 22%, Se 21%"}, {"frequency_cm-1": 208, "symmetry": "Au (∥ b)", "relative_intensity": 0, "raman_active": false, "kinetic_energy": "O 39%, Se 32%, F 19%"}, {"frequency_cm-1": 214, "symmetry": "Bu (⊥ b)", "relative_intensity": 34, "raman_active": false, "kinetic_energy": "Lu 38%, Se 34%, O 27%", "motion": "shifts SeO₃ groups"}, {"frequency_cm-1": 215, "symmetry": "Bg", "relative_intensity": null, "raman_active": true, "kinetic_energy": "O 65%, Se 21%", "motion": "turns SeO₃ groups"}, {"frequency_cm-1": 230, "symmetry": "Bg", "relative_intensity": null, "raman_active": true, "kinetic_energy": "F 34%, O 26%, Se 21%"}, {"frequency_cm-1": 240, "symmetry": "Bg", "relative_intensity": null, "raman_active": true, "kinetic_energy": "O 69%, Lu 16%", "motion": "turns SeO₃ groups"}, {"frequency_cm-1": 245, "symmetry": "Bu (⊥ b)", "relative_intensity": 18, "raman_active": false, "kinetic_energy": "O 84%", "motion": "turns SeO₃ groups"}, {"frequency_cm-1": 252, "symmetry": "Au (∥ b)", "relative_intensity": 7, "raman_active": false, "kinetic_energy": "O 79%", "motion": "turns SeO₃ groups"}, {"frequency_cm-1": 268, "symmetry": "Ag", "relative_intensity": null, "raman_active": true, "kinetic_energy": "O 81%", "motion": "turns SeO₃ groups"}, {"frequency_cm-1": 276, "symmetry": "Bg", "relative_intensity": null, "raman_active": true, "kinetic_energy": "O 65%, F 26%", "motion": "turns SeO₃ groups"}, {"frequency_cm-1": 279, "symmetry": "Au (∥ b)", "relative_intensity": 9, "raman_active": false, "kinetic_energy": "O 75%"}, {"frequency_cm-1": 284, "symmetry": "Bu (⊥ b)", "relative_intensity": 5, "raman_active": false, "kinetic_energy": "O 89%", "motion": "turns SeO₃ groups"}, {"frequency_cm-1": 287, "symmetry": "Ag", "relative_intensity": null, "raman_active": true, "kinetic_energy": "O 76%, F 17%", "motion": "turns SeO₃ groups"}, {"frequency_cm-1": 313, "symmetry": "Bu (⊥ b)", "relative_intensity": 8, "raman_active": false, "kinetic_energy": "F 80%"}, {"frequency_cm-1": 326, "symmetry": "Ag", "relative_intensity": null, "raman_active": true, "kinetic_energy": "O 54%, F 39%"}, {"frequency_cm-1": 337, "symmetry": "Au (∥ b)", "relative_intensity": 15, "raman_active": false, "kinetic_energy": "F 69%, O 23%"}, {"frequency_cm-1": 340, "symmetry": "Au (∥ b)", "relative_intensity": 5, "raman_active": false, "kinetic_energy": "O 93%", "motion": "bends SeO₃ groups"}, {"frequency_cm-1": 355, "symmetry": "Bg", "relative_intensity": null, "raman_active": true, "kinetic_energy": "F 73%, O 16%"}, {"frequency_cm-1": 362, "symmetry": "Ag", "relative_intensity": null, "raman_active": true, "kinetic_energy": "O 58%, F 39%"}, {"frequency_cm-1": 377, "symmetry": "Bu (⊥ b)", "relative_intensity": 8, "raman_active": false, "kinetic_energy": "O 88%", "motion": "bends SeO₃ groups"}, {"frequency_cm-1": 384, "symmetry": "Bg", "relative_intensity": null, "raman_active": true, "kinetic_energy": "O 70%, F 22%", "motion": "bends SeO₃ groups"}, {"frequency_cm-1": 401, "symmetry": "Bu (⊥ b)", "relative_intensity": 58, "raman_active": false, "kinetic_energy": "F 76%", "motion": "stretches Lu–F"}, {"frequency_cm-1": 405, "symmetry": "Ag", "relative_intensity": null, "raman_active": true, "kinetic_energy": "F 87%", "motion": "stretches Lu–F"}, {"frequency_cm-1": 430, "symmetry": "Au (∥ b)", "relative_intensity": 0, "raman_active": false, "kinetic_energy": "F 51%, O 42%", "motion": "stretches Lu–F"}, {"frequency_cm-1": 436, "symmetry": "Bg", "relative_intensity": null, "raman_active": true, "kinetic_energy": "O 51%, F 44%", "motion": "stretches Lu–F and Lu–O"}, {"frequency_cm-1": 445, "symmetry": "Bu (⊥ b)", "relative_intensity": 27, "raman_active": false, "kinetic_energy": "O 68%, Se 18%", "motion": "bends SeO₃ groups"}, {"frequency_cm-1": 449, "symmetry": "Ag", "relative_intensity": null, "raman_active": true, "kinetic_energy": "O 79%, Se 19%", "motion": "bends SeO₃ groups"}, {"frequency_cm-1": 475, "symmetry": "Au (∥ b)", "relative_intensity": 3, "raman_active": false, "kinetic_energy": "O 78%, Se 16%", "motion": "bends SeO₃ groups"}, {"frequency_cm-1": 476, "symmetry": "Bg", "relative_intensity": null, "raman_active": true, "kinetic_energy": "O 73%, F 15%", "motion": "bends SeO₃ groups"}, {"frequency_cm-1": 478, "symmetry": "Bu (⊥ b)", "relative_intensity": 33, "raman_active": false, "kinetic_energy": "O 84%", "motion": "bends SeO₃ groups"}, {"frequency_cm-1": 482, "symmetry": "Ag", "relative_intensity": null, "raman_active": true, "kinetic_energy": "O 90%", "motion": "bends SeO₃ groups"}, {"frequency_cm-1": 486, "symmetry": "Au (∥ b)", "relative_intensity": 24, "raman_active": false, "kinetic_energy": "O 58%, F 34%", "motion": "bends SeO₃ groups"}, {"frequency_cm-1": 488, "symmetry": "Bg", "relative_intensity": null, "raman_active": true, "kinetic_energy": "O 71%, F 16%", "motion": "bends SeO₃ groups"}, {"frequency_cm-1": 642, "symmetry": "Au (∥ b)", "relative_intensity": 71, "raman_active": false, "kinetic_energy": "O 83%", "motion": "stretches Se–O antisymmetrically"}, {"frequency_cm-1": 648, "symmetry": "Ag", "relative_intensity": null, "raman_active": true, "kinetic_energy": "O 83%", "motion": "stretches Se–O antisymmetrically"}, {"frequency_cm-1": 681, "symmetry": "Bu (⊥ b)", "relative_intensity": 22, "raman_active": false, "kinetic_energy": "O 84%", "motion": "stretches Se–O antisymmetrically"}, {"frequency_cm-1": 684, "symmetry": "Bg", "relative_intensity": null, "raman_active": true, "kinetic_energy": "O 86%", "motion": "stretches Se–O antisymmetrically"}, {"frequency_cm-1": 740, "symmetry": "Au (∥ b)", "relative_intensity": 6, "raman_active": false, "kinetic_energy": "O 84%, Se 15%", "motion": "stretches Se–O antisymmetrically"}, {"frequency_cm-1": 746, "symmetry": "Bu (⊥ b)", "relative_intensity": 100, "raman_active": false, "kinetic_energy": "O 86%", "motion": "stretches Se–O antisymmetrically"}, {"frequency_cm-1": 748, "symmetry": "Bg", "relative_intensity": null, "raman_active": true, "kinetic_energy": "O 85%", "motion": "stretches Se–O antisymmetrically"}, {"frequency_cm-1": 758, "symmetry": "Ag", "relative_intensity": null, "raman_active": true, "kinetic_energy": "O 82%, Se 17%", "motion": "stretches Se–O antisymmetrically"}, {"frequency_cm-1": 815, "symmetry": "Bu (⊥ b)", "relative_intensity": 37, "raman_active": false, "kinetic_energy": "O 89%", "motion": "stretches Se–O"}, {"frequency_cm-1": 820, "symmetry": "Au (∥ b)", "relative_intensity": 12, "raman_active": false, "kinetic_energy": "O 90%", "motion": "stretches Se–O symmetrically"}, {"frequency_cm-1": 822, "symmetry": "Ag", "relative_intensity": null, "raman_active": true, "kinetic_energy": "O 91%", "motion": "stretches Se–O symmetrically"}, {"frequency_cm-1": 839, "symmetry": "Bg", "relative_intensity": null, "raman_active": true, "kinetic_energy": "O 88%", "motion": "stretches Se–O"}]}, "structure": {"cell": {"a": 6.493, "b": 6.845, "c": 7.071, "beta": 98.32}, "sites": [["Lu", "4e", 0.137, 0.1407, 0.3255], ["Se", "4e", 0.3538, 0.6195, 0.2897], ["O", "4e", 0.1746, 0.0302, 0.6476], ["O", "4e", 0.1773, 0.6923, 0.7788], ["O", "4e", 0.4813, 0.1853, 0.3619], ["F", "4e", 0.1625, 0.119, 0.0259]], "relaxed_in": "r²SCAN", "starting_structure": "a calculated one from the Materials Project"}, "ground_state": {"method": "r²SCAN", "program": "dft", "energy_above_hull_meV_per_atom": 6, "magnetic_order": "none"}, "notes_on_the_results": {"notes": ["The Born charges, as means over directions and each element's atoms, are 4.00 for Lu, 2.97 for Se, −1.85 for O and −1.43 for F. A line's dipole needn't follow from the mean Born charges, since their principal values run from 2.17 to 3.65 for Se, from −3.17 to −0.83 for O and from −2.04 to −0.91 for F."]}, "run_times": {"this_property": ["r²SCAN DFPT Γ-point phonons, permittivity and Born charges with their ground state (24 atoms, 36 k-points, further k-points of its own for the field's response): 4.8 min on 16 vCPUs (Intel Xeon)."]}}